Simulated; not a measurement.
{"formula": "MnZn2Al", "space_group": "P4/mmm", "property": "orbital make-up of the electronic states", "method": {"name": "r²SCAN, with Löwdin's projections of the states", "program": "our DFT code", "known_error": "In our tests on 61 crystals, our DFT code and VASP agreed within 0.05 eV on a centre and 1 point on a share nine times in ten, but another choice of orbitals often changes a share by 10 to 60% of itself, and typically moves a centre by 0.1 eV, or by 0.3 for an early metal's d and 0.7 for a metal's p."}, "notes": ["Our DFT code projects the states on free atoms' orbitals, made orthogonal by Löwdin's method, and our own script averages over energy, so counts and shares are approximate.", "A shell's centre is the mean energy of the middle 80% of its filled states, over all its element's atoms, and its marks are the means around their 10% and 90% points. Its count includes its share of the bonds, so a formally empty shell has one too.", "In our tests against measurement (in arXiv:1505.05245 and arXiv:2007.11150), r²SCAN put the d states of Zn and Cd 1.6 to 3.2 eV too high.", "Energies are from the Fermi level, and states are counted down to −12 eV, or −17 for Zn 3d and Al 3p. A shell may have gaps between its marks, so its centre is a mean and needn't be a level. Weight in a distant band can pull a mark far out, and the centre too.", "Densities of states are of both spins, and are converged to about 5%, except beside narrow peaks and in dips. Those at the Fermi level are averaged over about 0.1 eV, so beside a steep edge they take in its tail.", "The rest of the states lies in shells that aren't named, such as most elements' outer s, or in no orbital, as between the atoms. Most metals' empty p shells aren't projected on, so their neighbours' counts and shares take in part of that weight.", "The remaining notes are on the crystal's structure and ground state.", "r²SCAN can give a metal moments that are too large, or that the real one lacks, and can choose the wrong order."], "structure": {"cell": {"a": 3.775, "c": 3.885}, "sites": [["Mn", "1a", 0, 0, 0], ["Zn", "2e", 0, 0.5, 0.5], ["Al", "1c", 0.5, 0.5, 0]], "relaxed_in": "r²SCAN", "starting_structure": "a calculated one from the Alexandria database"}, "values": {"filled_shells": {"Mn 3d": {"electrons_per_atom": 5.9, "centre_eV": -2.63, "lower_mark_eV": -4.3, "upper_mark_eV": -0.8}, "Zn 3d": {"electrons_per_atom": 9.9, "centre_eV": -7.83, "lower_mark_eV": -8.3, "upper_mark_eV": -7.3}, "Al 3p": {"electrons_per_atom": 3.2, "centre_eV": -3.91, "lower_mark_eV": -8.3, "upper_mark_eV": -0.8}}, "states_at_the_fermi_level_per_eV_per_atom": 0.29, "mean_states_per_eV_per_atom_in_ranges_from_the_fermi_level": {"−1.5 to 0 eV": 0.44, "−0.3 to 0 eV": 0.31, "0 to 0.3 eV": 0.3, "0 to 1.5 eV": 0.35}, "shares_at_the_fermi_level_percent": {"Mn 3d": 49, "Al 3p": 21, "Zn 3d": 2, "the rest": 28}, "states_at_the_fermi_level_per_eV_per_atom_of_its_element": {"Mn 3d": 0.57, "Zn 3d": 0.009, "Al 3p": 0.25}}, "ground_state": {"method": "r²SCAN", "program": "our DFT code", "energy_above_hull_meV_per_atom": 0, "magnetic_order": "ferromagnetic"}, "notes_on_the_results": {"notes": ["Within 1.5 eV of the Fermi level the density of states, per eV and atom and averaged over about 0.1 eV, is highest (0.53) at the upper end of that range. Within 1.5 eV of the Fermi level it is lowest (0.29) at the Fermi level."]}, "run_times": {"this_property": ["Our DFT code, r²SCAN single point with density of states (4 atoms, 900 k-points, 17×17×17 k-mesh for the density of states, spin-polarised): 40 s on 4 vCPUs (AMD EPYC)."]}}